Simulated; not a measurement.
{"material": "amorphous SiO₂/largely crystalline HfO₂ with an oxide layer of 50% Pb and 50% Ti", "family": "dipole layers between amorphous silica and largely crystalline hafnia", "design": {"dopant": "Ti", "codopant": "Pb", "share": 50}, "added_cations_1e14_per_cm2": {"Pb": 3.63, "Ti": 3.63}, "method": "Learned potentials made this structure. NEP89 quenched the two films, and PET-MAD relaxed them, and then, with every mass set to 25 u, melted the middle of the stack at 5000 K, held it at 3200 K for 4.5 ps, cooled it to 1400 K in 9 ps and then to 100 K, and relaxed it. r²SCAN at 500 eV (PAW, Γ point, dipole correction) then relaxed it for up to 12 steps, towards 0.12 eV/Å. Atoms tagged 0 stayed where the potentials put them, and those tagged 2 moved as one body. The undoped stacks' and crystalline oxides' values were calculated beforehand in the DFT code, with the same PAW files. A threshold shift is the vacuum step of a blank, which is the same stack with a layer of HfO₂, less this stack's.", "check_against_measurements": "This method missed its check: for six elements, differences between mean shifts were 0.32 V off, where 0.25 was allowed and predicting no change gives 0.44. That supports a large change's direction, and not its size. The other quantities are unchecked. No measured shift was compared for Pb. Measured with Ti alone, in other stacks: about +0.25 V for 1 nm of its oxide (Maeng et al., Applied Physics Letters 96, 082905, 2010).", "limits": "There is no silicon channel, gate metal or fixed charge, and the layer was put at the interface by hand. The potentials have no explicit long-range electrostatics. PET-MAD's energies favour large dipoles more than r²SCAN's do, so it probably exaggerates differences between layers. The slab's free faces can set its gap. The melt's height is fixed by an assumed volume for each oxide, which the added thickness mostly repeats.", "note": "This is one small glass. Its step scatters from glass to glass by 0.6 to 1.2 V, depending on the layer, so only the mean of many is a prediction. A state's shares are as the DFT code divides it among the atoms, and another division would give other shares.", "zero_of_the_shifts": "The blank only adds HfO₂ to HfO₂, which should shift nothing, yet its vacuum step lies 0.26 ± 0.05 V from that of the stack with no layer, for an unknown cause. So the zero of these shifts is unsure by about that much, and those from the blank were mostly more negative than the measured ones.", "threshold_shift_of_all_cells_V": {"mean": -0.456, "standard_error": 0.061, "cells": 127, "mean_from_the_stack_with_no_layer": -0.196}, "r2SCAN": {"vacuum_step_hafnia_less_silica_eV": -0.847, "slab_gap_eV": 3.243, "highest_filled_state_shares": {"O": 0.74, "Si": 0.01, "Hf": 0.01, "Ti": 0.02, "Pb": 0.22}, "lowest_empty_state_shares": {"O": 0.18, "Si": 0.0, "Hf": 0.03, "Ti": 0.79, "Pb": 0.01}, "threshold_shift_V": 0.08, "largest_force_left_eV_per_angstrom": 0.11, "dopants": {"Pb": {"effective_coordination_number": 4.04, "oxygen_bond_angstrom": 2.375, "share_of_its_oxygens_on_Si": 0.42, "share_of_its_oxygens_on_Hf": 0.5}, "Ti": {"effective_coordination_number": 4.33, "oxygen_bond_angstrom": 1.861, "share_of_its_oxygens_on_Si": 0.31, "share_of_its_oxygens_on_Hf": 0.44}}, "Si_O_Si_bridges": 42, "oxygens_on_one_Si": 12, "O_O_bonds": 0}, "structure_from_the_learned_potentials": {"cell_angstrom": [10.5, 10.5, 29.0], "elements": "O Si Si O O Si Si O O Si O O O O O O Si Si O O O O O Si O O O O O Si O O Si Si Si O O O O O Si O Si O O Si O Si O O O O O O Si Si Si O Si O Si O O O O O Si Si Si O O O O O Hf O O O O O Hf O Hf O Hf O O O O Hf O O O O O Hf O Hf Hf O Hf O O Hf Hf O O O O Hf O O Hf O O Hf Hf O Hf Hf O Hf Hf O O O Hf O O O O Hf O Hf O O Hf Hf O O O O O O Ti Pb Pb O O O Ti Pb Ti O O O O O Ti O Pb O O O", "tags": "10001001011011011111001100001111101001110010110010011001110010110010011122221221212122121122222112222121121211221221121211111121211221122211111111111111111111111111", "positions_angstrom": [[3.531, 1.769, 12.566], [0.858, 0.258, 6.401], [0.683, 7.931, 6.053], [0.767, 7.976, 7.683], [7.674, 2.753, 15.56], [5.648, 7.048, 6.308], [1.409, 3.101, 6.466], [0.584, 8.794, 16.602], [6.904, 7.275, 5.255], [6.38, 0.641, 10.03], [1.941, 7.957, 9.61], [8.52, 2.298, 7.928], [5.368, 3.186, 11.119], [2.605, 2.392, 10.284], [2.857, 6.079, 7.773], [5.501, 1.604, 9.068], [5.115, 1.964, 12.21], [5.491, 3.186, 9.457], [9.238, 0.031, 12.122], [2.321, 5.041, 9.966], [10.346, 3.455, 6.208], [1.143, 9.414, 5.519], [2.946, 8.978, 15.419], [10.384, 0.268, 11.008], [4.306, 6.373, 5.652], [8.108, 4.556, 6.707], [7.948, 8.412, 7.34], [8.141, 2.042, 5.455], [9.852, 9.913, 14.589], [8.924, 2.322, 9.492], [0.323, 5.835, 8.824], [1.259, 3.212, 12.354], [6.616, 1.667, 14.958], [8.178, 8.204, 5.719], [9.84, 8.626, 15.523], [1.36, 10.481, 7.924], [1.685, 6.778, 5.525], [7.745, 1.494, 10.249], [3.903, 6.515, 14.835], [5.798, 2.288, 13.644], [8.206, 0.493, 6.009], [6.148, 6.028, 7.456], [9.057, 0.481, 13.69], [6.993, 0.261, 7.104], [5.681, 0.589, 11.508], [4.558, 6.509, 16.3], [1.627, 2.932, 8.053], [8.802, 3.104, 6.532], [10.389, 9.498, 9.972], [5.395, 8.51, 7.037], [6.852, 3.969, 8.958], [9.348, 3.813, 9.901], [6.475, 9.656, 9.355], [9.749, 0.4, 6.523], [2.838, 5.842, 6.179], [2.624, 3.59, 9.22], [9.614, 5.417, 9.812], [5.603, 1.052, 16.075], [6.639, 9.308, 7.772], [1.596, 1.596, 5.833], [2.117, 1.987, 11.762], [2.412, 4.269, 5.893], [9.952, 7.264, 14.662], [10.216, 1.497, 9.974], [9.667, 7.594, 5.53], [8.064, 9.692, 5.014], [1.854, 6.389, 9.061], [0.899, 9.18, 8.774], [7.376, 5.182, 8.024], [8.311, 6.032, 9.036], [1.312, 0.569, 11.731], [4.176, 3.764, 8.724], [4.652, 6.569, 22.175], [4.321, 8.318, 23.985], [3.173, 10.068, 23.56], [7.13, 4.819, 23.939], [8.569, 4.787, 20.175], [9.574, 8.321, 23.983], [7.173, 10.072, 21.98], [6.143, 10.02, 18.384], [0.509, 1.319, 22.453], [0.761, 6.535, 18.341], [5.766, 4.818, 22.461], [3.329, 4.869, 19.799], [3.176, 3.068, 23.557], [1.878, 4.824, 23.936], [8.886, 3.03, 18.423], [7.179, 6.563, 21.978], [3.444, 1.266, 19.888], [7.526, 10.08, 19.89], [4.649, 3.069, 22.166], [4.647, 10.071, 22.175], [9.9, 6.572, 22.17], [1.877, 1.319, 23.926], [9.574, 4.824, 23.986], [2.265, 10.066, 19.858], [3.346, 8.24, 19.87], [8.429, 6.569, 23.563], [5.764, 1.321, 22.464], [9.572, 1.314, 23.981], [8.427, 3.07, 23.568], [8.741, 6.434, 18.301], [1.924, 3.073, 21.973], [2.324, 3.047, 19.894], [4.918, 4.685, 18.477], [7.179, 3.069, 21.981], [3.621, 9.948, 17.978], [9.9, 3.073, 22.177], [1.18, 0.056, 18.272], [10.069, 1.381, 18.678], [9.893, 10.069, 22.164], [7.132, 8.318, 23.931], [9.974, 4.789, 18.64], [1.924, 10.066, 21.972], [1.928, 6.568, 21.973], [7.451, 3.019, 19.901], [7.44, 6.5, 19.931], [4.318, 1.323, 23.985], [4.961, 8.307, 18.574], [3.176, 6.568, 23.561], [2.212, 3.936, 15.522], [4.973, 1.256, 18.367], [2.102, 6.572, 19.806], [8.544, 8.261, 20.021], [0.822, 4.843, 20.335], [0.852, 1.39, 20.344], [0.514, 4.823, 22.458], [6.083, 2.995, 18.341], [1.88, 8.321, 23.93], [9.669, 4.468, 14.015], [5.276, 5.069, 16.501], [8.427, 10.068, 23.562], [7.13, 1.323, 23.94], [9.841, 8.2, 18.421], [6.046, 8.354, 20.345], [4.32, 4.814, 23.98], [0.513, 8.322, 22.455], [5.762, 8.32, 22.461], [9.072, 10.149, 18.437], [6.057, 1.291, 20.234], [6.03, 4.695, 20.313], [8.608, 1.319, 20.215], [0.801, 8.4, 20.173], [3.607, 6.617, 17.698], [9.477, 3.098, 15.371], [1.438, 6.37, 15.607], [3.563, 4.581, 13.74], [9.83, 4.681, 16.549], [5.978, 6.5, 18.593], [3.52, 2.928, 17.983], [0.303, 4.801, 12.667], [8.209, 6.092, 15.677], [1.931, 2.676, 16.684], [7.501, 0.464, 14.218], [0.052, 2.021, 16.498], [1.014, 3.194, 18.4], [1.652, 5.735, 13.331], [9.939, 5.808, 11.336], [2.204, 9.995, 16.629], [5.426, 7.909, 16.472], [5.0, 9.355, 14.779], [2.552, 1.132, 15.963], [9.681, 1.924, 13.917], [8.658, 8.318, 16.588]]}, "structure_after_r2SCAN": {"cell_angstrom": [10.5, 10.5, 29.0], "elements": "O Si Si O O Si Si O O Si O O O O O O Si Si O O O O O Si O O O O O Si O O Si Si Si O O O O O Si O Si O O Si O Si O O O O O O Si Si Si O Si O Si O O O O O Si Si Si O O O O O Hf O O O O O Hf O Hf O Hf O O O O Hf O O O O O Hf O Hf Hf O Hf O O Hf Hf O O O O Hf O O Hf O O Hf Hf O Hf Hf O Hf Hf O O O Hf O O O O Hf O Hf O O Hf Hf O O O O O O Ti Pb Pb O O O Ti Pb Ti O O O O O Ti O Pb O O O", "tags": "10001001011011011111001100001111101001110010110010011001110010110010011122221221212122121122222112222121121211221221121211111121211221122211111111111111111111111111", "positions_angstrom": [[3.602, 1.815, 12.573], [0.858, 0.258, 6.401], [0.683, 7.931, 6.053], [0.767, 7.976, 7.683], [7.81, 3.039, 15.415], [5.648, 7.048, 6.308], [1.409, 3.101, 6.466], [0.818, 9.01, 16.429], [6.904, 7.275, 5.255], [6.403, 0.664, 10.016], [1.923, 7.939, 9.608], [8.52, 2.298, 7.928], [5.368, 3.234, 11.067], [2.684, 2.379, 10.255], [2.857, 6.079, 7.773], [5.521, 1.615, 9.043], [5.167, 2.037, 12.181], [5.483, 3.197, 9.417], [9.296, 0.12, 12.109], [2.296, 5.028, 9.953], [10.346, 3.455, 6.208], [1.143, 9.414, 5.519], [3.115, 9.255, 15.138], [10.445, 0.323, 10.997], [4.306, 6.373, 5.652], [8.108, 4.556, 6.707], [7.948, 8.412, 7.34], [8.141, 2.042, 5.455], [10.068, 10.308, 14.585], [8.945, 2.342, 9.488], [0.336, 5.787, 8.704], [1.379, 3.29, 12.297], [6.767, 1.914, 14.876], [8.178, 8.204, 5.719], [10.043, 8.926, 15.375], [1.36, 10.481, 7.924], [1.685, 6.778, 5.525], [7.773, 1.503, 10.236], [4.024, 6.779, 14.628], [5.91, 2.445, 13.554], [8.206, 0.493, 6.009], [6.148, 6.028, 7.456], [9.168, 0.731, 13.624], [6.993, 0.261, 7.104], [5.713, 0.643, 11.497], [4.68, 6.764, 16.093], [1.627, 2.932, 8.053], [8.802, 3.104, 6.532], [10.423, 9.532, 9.987], [5.395, 8.51, 7.037], [6.852, 3.969, 8.958], [9.348, 3.842, 9.891], [6.48, 9.667, 9.354], [9.749, 0.4, 6.523], [2.838, 5.842, 6.179], [2.637, 3.585, 9.203], [9.637, 5.436, 9.734], [5.756, 1.334, 15.996], [6.639, 9.308, 7.772], [1.596, 1.596, 5.833], [2.201, 2.03, 11.754], [2.412, 4.269, 5.893], [10.094, 7.626, 14.428], [10.257, 1.538, 9.949], [9.667, 7.594, 5.53], [8.064, 9.692, 5.014], [1.838, 6.376, 9.038], [0.899, 9.18, 8.774], [7.376, 5.182, 8.024], [8.318, 6.054, 9.0], [1.372, 0.624, 11.721], [4.175, 3.78, 8.674], [4.946, 6.821, 21.94], [4.616, 8.57, 23.75], [3.468, 10.32, 23.325], [7.425, 5.071, 23.704], [8.835, 5.041, 19.96], [9.87, 8.573, 23.748], [7.468, 10.324, 21.745], [6.387, 10.265, 18.17], [0.804, 1.571, 22.218], [0.994, 6.768, 18.131], [6.061, 5.07, 22.226], [3.594, 5.114, 19.568], [3.471, 3.32, 23.322], [2.173, 5.076, 23.701], [9.12, 3.282, 18.186], [7.474, 6.815, 21.743], [3.702, 1.516, 19.659], [7.79, 10.332, 19.662], [4.944, 3.321, 21.932], [4.942, 10.323, 21.94], [10.195, 6.824, 21.935], [2.172, 1.571, 23.691], [9.869, 5.076, 23.751], [2.519, 10.326, 19.614], [3.614, 8.501, 19.659], [8.724, 6.821, 23.328], [6.059, 1.573, 22.229], [9.867, 1.566, 23.746], [8.722, 3.322, 23.333], [8.97, 6.677, 18.076], [2.218, 3.325, 21.738], [2.57, 3.295, 19.656], [5.16, 4.924, 18.248], [7.474, 3.321, 21.746], [3.846, 10.183, 17.738], [10.194, 3.325, 21.942], [1.438, 0.365, 18.023], [10.312, 1.637, 18.466], [10.188, 10.321, 21.93], [7.428, 8.57, 23.696], [10.22, 5.036, 18.436], [2.218, 10.318, 21.737], [2.223, 6.82, 21.738], [7.704, 3.272, 19.669], [7.673, 6.749, 19.693], [4.613, 1.575, 23.75], [5.205, 8.571, 18.35], [3.471, 6.82, 23.326], [2.439, 4.192, 15.304], [5.218, 1.506, 18.136], [2.385, 6.823, 19.553], [8.805, 8.503, 19.816], [1.102, 5.078, 20.099], [1.116, 1.645, 20.112], [0.809, 5.075, 22.223], [6.316, 3.25, 18.12], [2.175, 8.573, 23.695], [9.885, 4.746, 13.872], [5.423, 5.335, 16.269], [8.722, 10.32, 23.327], [7.425, 1.575, 23.705], [10.094, 8.43, 18.238], [6.32, 8.593, 20.106], [4.615, 5.066, 23.745], [0.808, 8.574, 22.22], [6.057, 8.572, 22.226], [9.34, 10.396, 18.236], [6.337, 1.543, 20.007], [6.302, 4.96, 20.072], [8.879, 1.579, 19.993], [1.073, 8.67, 19.92], [3.77, 6.88, 17.503], [9.633, 3.368, 15.205], [1.512, 6.57, 15.349], [3.766, 4.852, 13.523], [10.024, 4.969, 16.339], [6.203, 6.751, 18.345], [3.744, 3.177, 17.749], [0.476, 4.925, 12.485], [8.358, 6.416, 15.539], [2.162, 2.924, 16.456], [7.633, 0.669, 14.196], [0.257, 2.31, 16.239], [1.243, 3.439, 18.165], [1.825, 5.911, 13.065], [10.027, 5.918, 11.203], [2.431, 10.254, 16.397], [5.572, 8.153, 16.237], [5.153, 9.528, 14.491], [2.764, 1.386, 15.716], [9.7, 2.224, 13.688], [8.864, 8.587, 16.434]]}, "run_times": ["melt and quench of 2 cells with the learned potential PET-MAD, 64 runs (164 atoms): 3,334 to 6,077 s each on 4 vCPUs (AMD EPYC).", "r²SCAN relaxation, 127 runs (164 atoms): 115 to 1,108 s each on 16 vCPUs (AMD EPYC, Intel Xeon).", "HSE06 single point, 4 runs (164 atoms): 477 to 693 s each on 16 vCPUs (AMD EPYC)."]}